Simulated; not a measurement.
{"formula": "CuHgSeBr", "space_group": "Pmma", "property": "spin–orbit splittings at the band edges", "method": {"name": "r²SCAN with spin–orbit coupling", "program": "dft", "known_error": "In our tests on 11 semiconductors with no atom heavier than tellurium, r²SCAN's split-off energies were typically 5% under the measured ones (in Carrier and Wei, arXiv:cond-mat/0403409), while its gaps are usually too narrow, and its spin splittings have had only one test against measurement (Sakano et al., arXiv:1205.3005)."}, "notes": ["The bands, and so the gap, were made self-consistent with spin–orbit coupling, with no atom moved.", "The crystal has an inversion, which with time reversal keeps every level twofold, so no band's spins are split.", "The remaining notes are on the crystal's structure and ground state.", "r²SCAN binds monovalent Cu in halides too weakly against divalent Cu and the metal, by 0.3 to 0.5 eV for each Cu atom in our tests against measurement. So it makes the real CuCl, CuBr and CuI unstable, and halides with less Cu too stable.", "r²SCAN+rVV10 puts Cu's and Ag's filled d levels too high, so such a compound's gap is typically 0.6 to 1.1 eV too narrow, and can close."], "structure": {"cell": {"a": 9.883, "b": 4.264, "c": 9.631}, "sites": [["Cu", "4i", 0.1109, 0, 0.279], ["Hg", "2b", 0, 0.5, 0], ["Hg", "2f", 0.25, 0.5, 0.7152], ["Se", "4j", -0.004, 0.5, 0.7399], ["Br", "2e", 0.25, 0, 0.0486], ["Br", "2e", 0.25, 0, 0.4878]], "relaxed_in": "r²SCAN+rVV10", "starting_structure": "a measured one from the Crystallography Open Database"}, "values": {"r²SCAN_gap_without_the_coupling_eV": 0.9, "r²SCAN_gap_with_the_coupling_eV": 0.91, "valence_top_at": "Γ", "conduction_bottom_at": "Γ", "valence_spin_splitting_meV": 0, "valence_spin_splitting_coefficient_α_eV_Å": 0, "conduction_spin_splitting_meV": 0, "conduction_spin_splitting_coefficient_α_eV_Å": 0}, "ground_state": {"method": "r²SCAN+rVV10", "program": "dft", "energy_above_hull_meV_per_atom": 23, "magnetic_order": "none"}, "notes_on_the_results": {"notes": ["Without the coupling, neither edge is a threefold level that lies clear of the other bands, so no split-off energy is given."]}, "run_times": {"this_property": ["r²SCAN single point, 2 runs (16 atoms): 16 s (24 k-points) and 31 s (108 k-points) on 4 vCPUs (AMD EPYC).", "r²SCAN single point with band energies (16 atoms, 72 k-points, bands at 81 k-points): 34 s on 16 vCPUs (AMD EPYC).", "r²SCAN single point with band energies (16 atoms, 72 k-points, bands at 4 k-points): 26 s on 4 vCPUs (AMD EPYC).", "r²SCAN+SOC single point with band energies (16 atoms, 40 k-points, with a search for the band edges over many further k-points): 31 s on 16 vCPUs (AMD EPYC).", "Together these used 22 vCPU-minutes."]}}